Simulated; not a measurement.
{"material": "amorphous Sc₀.₆Al₀.₄O₀.₉₁N₀.₃₉ on 4H-SiC", "family": "amorphous insulators on GaN and silicon carbide", "design": {"channel": "4H-SiC", "host": "Sc", "guest": "Al", "share": 0.4, "nitrogen": 0.3}, "what": "one periodic stack of amorphous Sc₀.₆Al₀.₄O₀.₉₁N₀.₃₉ and 4H-SiC(0001), with two interfaces", "formula": "Al19Sc29C120H24N22O51Si120", "method": "Quenched from the melt with the learned potential PET-MAD, and partly relaxed in r²SCAN with the channel's inner planes held. The barriers use this stack's line-up, HSE06 edges for the channel, and dielectric-dependent PBE0 edges for the vibrating glass. The channel is two mirrored halves, whose backs are capped with hydrogen and face each other across a gap.", "check_against_measurements": {"summary": "Barriers for holes were compared with 18 photoemission values from three groups, mostly of simple oxides on GaN. A change of insulator within one group's values was 0.63 eV off, against 1.03 eV for predicting no change, but among the metal oxides alone it was hardly better than predicting no change. Barriers for electrons failed the same check (1.6 eV off, no better than no change), and oxynitrides, the interface's own dipole and the other properties are unchecked.", "properties": {"barrier for holes": {"bar": "missed, with an error in a change of 0.63 eV, where 0.5 was allowed and predicting no change gives 1.03", "least_change_taken_as_resolved": "0.65 eV"}}, "failed": {"barrier for electrons": "an error in a change of 1.63 eV, against a bar of 0.50 and 1.60 for predicting no change"}}, "known_limit": "Against 12 measured cases on GaN and SiC, ten of this method's conduction edges were within about 0.8 eV, as often high as low. MgO's was about 3 eV too low, and that of an oxide of Al and Ti 1.5 eV too high. So a change in the barrier for electrons between insulators was no better than predicting none.", "caveats": ["By our own rule, a cell is partly crystallised if its cations' strongest Bragg peak is over half a perfect crystal's. Glassy ones have 0.15 to 0.4 of it, and some lie between.", "The hybrid's gaps of these glasses can miss those of real films by about 2 eV either way. Silica's is 9.9 eV against a measured 8.9 (Afanas'ev and Stesmans, 2000), and MgO's barriers on GaN are 2.3 eV for holes and 0.1 for electrons, against a measured 1.2 and 2.8 (Supardan and colleagues, 2019)."], "quench_ps": 13.8, "partly_crystallised": false, "strongest_bragg_peak_of_the_cations": 0.371, "barriers_ev": {"electrons": 0.506, "holes": 1.054}, "r2scan_gap_at_one_k_point_ev": 2.644, "largest_force_left_ev_angstrom": 0.067, "structure_from_learned_potential": {"lattice_angstrom": [[9.228, 5.328, 0.0], [-9.228, 5.328, 0.0], [0.0, 0.0, 44.988]], "sites_fractional": [["Si", 0.9966, 0.5024, 0.6079], ["Si", 0.1644, 0.8358, 0.6115], ["Si", 0.0, 0.9977, 0.6073], ["Si", 0.1577, 0.3289, 0.6101], ["Si", 0.328, 0.6614, 0.6112], ["Si", 0.3308, 0.1663, 0.6127], ["Si", 0.4928, 0.4965, 0.6085], ["Si", 0.6618, 0.8319, 0.6085], ["Si", 0.4975, 0.0008, 0.6098], ["Si", 0.6629, 0.3339, 0.6092], ["Si", 0.8294, 0.665, 0.6084], ["Si", 0.831, 0.1689, 0.6072], ["C", 0.1653, 0.6684, 0.5962], ["C", 0.3314, 0.0004, 0.5965], ["C", 0.1655, 0.1661, 0.5958], ["C", 0.3272, 0.4969, 0.5952], ["C", 0.4948, 0.8318, 0.5961], ["C", 0.497, 0.3318, 0.5956], ["C", 0.6624, 0.6653, 0.5955], ["C", 0.831, 0.0004, 0.5952], ["C", 0.6632, 0.1669, 0.5954], ["C", 0.8289, 0.4989, 0.5949], ["C", 0.9974, 0.8302, 0.5946], ["C", 0.9956, 0.3343, 0.5944], ["Si", 0.167, 0.6674, 0.5538], ["Si", 0.3327, 0.0, 0.5541], ["Si", 0.1675, 0.167, 0.5537], ["Si", 0.3319, 0.4994, 0.5535], ["Si", 0.4983, 0.8327, 0.5536], ["Si", 0.499, 0.3326, 0.5536], ["Si", 0.6658, 0.6663, 0.5532], ["Si", 0.833, 0.0001, 0.5529], ["Si", 0.6656, 0.1668, 0.5531], ["Si", 0.8324, 0.4998, 0.5529], ["Si", 0.0002, 0.8327, 0.553], ["Si", 0.9998, 0.3337, 0.5528], ["C", 0.1667, 0.5, 0.5393], ["C", 0.3333, 0.8333, 0.5393], ["C", 0.1667, 1.0, 0.5393], ["C", 0.3333, 0.3333, 0.5393], ["C", 0.5, 0.6667, 0.5393], ["C", 0.5, 0.1667, 0.5393], ["C", 0.6667, 0.5, 0.5393], ["C", 0.8333, 0.8333, 0.5393], ["C", 0.6667, 1.0, 0.5393], ["C", 0.8333, 0.3333, 0.5393], ["C", 0.0, 0.6667, 0.5393], ["C", 0.0, 0.1667, 0.5393], ["Si", 0.1667, 0.5, 0.4972], ["Si", 0.3333, 0.8333, 0.4972], ["Si", 0.1667, 1.0, 0.4972], ["Si", 0.3333, 0.3333, 0.4972], ["Si", 0.5, 0.6667, 0.4972], ["Si", 0.5, 0.1667, 0.4972], ["Si", 0.6667, 0.5, 0.4972], ["Si", 0.8333, 0.8333, 0.4972], ["Si", 0.6667, 1.0, 0.4972], ["Si", 0.8333, 0.3333, 0.4972], ["Si", 0.0, 0.6667, 0.4972], ["Si", 0.0, 0.1667, 0.4972], ["C", 0.1667, 0.6667, 0.4832], ["C", 0.3333, 0.0, 0.4832], ["C", 0.1667, 0.1667, 0.4832], ["C", 0.3333, 0.5, 0.4832], ["C", 0.5, 0.8333, 0.4832], ["C", 0.5, 0.3333, 0.4832], ["C", 0.6667, 0.6667, 0.4832], ["C", 0.8333, 0.0, 0.4832], ["C", 0.6667, 0.1667, 0.4832], ["C", 0.8333, 0.5, 0.4832], ["C", 0.0, 0.8333, 0.4832], ["C", 0.0, 0.3333, 0.4832], ["Si", 0.1667, 0.6667, 0.4412], ["Si", 0.3333, 0.0, 0.4412], ["Si", 0.1667, 0.1667, 0.4412], ["Si", 0.3333, 0.5, 0.4412], ["Si", 0.5, 0.8333, 0.4412], ["Si", 0.5, 0.3333, 0.4412], ["Si", 0.6667, 0.6667, 0.4412], ["Si", 0.8333, 0.0, 0.4412], ["Si", 0.6667, 0.1667, 0.4412], ["Si", 0.8333, 0.5, 0.4412], ["Si", 0.0, 0.8333, 0.4412], ["Si", 0.0, 0.3333, 0.4412], ["C", 1.0, 0.5, 0.4274], ["C", 0.1667, 0.8333, 0.4274], ["C", 0.0, 0.0, 0.4274], ["C", 0.1667, 0.3333, 0.4274], ["C", 0.3333, 0.6667, 0.4274], ["C", 0.3333, 0.1667, 0.4274], ["C", 0.5, 0.5, 0.4274], ["C", 0.6667, 0.8333, 0.4274], ["C", 0.5, 1.0, 0.4274], ["C", 0.6667, 0.3333, 0.4274], ["C", 0.8333, 0.6667, 0.4274], ["C", 0.8333, 0.1667, 0.4274], ["Si", 1.0, 0.5, 0.3853], ["Si", 0.1667, 0.8333, 0.3853], ["Si", 0.0, 0.0, 0.3853], ["Si", 0.1667, 0.3333, 0.3853], ["Si", 0.3333, 0.6667, 0.3853], ["Si", 0.3333, 0.1667, 0.3853], ["Si", 0.5, 0.5, 0.3853], ["Si", 0.6667, 0.8333, 0.3853], ["Si", 0.5, 1.0, 0.3853], ["Si", 0.6667, 0.3333, 0.3853], ["Si", 0.8333, 0.6667, 0.3853], ["Si", 0.8333, 0.1667, 0.3853], ["C", 0.1667, 0.6667, 0.3713], ["C", 0.3333, 0.0, 0.3713], ["C", 0.1667, 0.1667, 0.3713], ["C", 0.3333, 0.5, 0.3713], ["C", 0.5, 0.8333, 0.3713], ["C", 0.5, 0.3333, 0.3713], ["C", 0.6667, 0.6667, 0.3713], ["C", 0.8333, 0.0, 0.3713], ["C", 0.6667, 0.1667, 0.3713], ["C", 0.8333, 0.5, 0.3713], ["C", 0.0, 0.8333, 0.3713], ["C", 0.0, 0.3333, 0.3713], ["H", 0.1667, 0.6667, 0.3475], ["H", 0.3333, 0.0, 0.3475], ["H", 0.1667, 0.1667, 0.3475], ["H", 0.3333, 0.5, 0.3475], ["H", 0.5, 0.8333, 0.3475], ["H", 0.5, 0.3333, 0.3475], ["H", 0.6667, 0.6667, 0.3475], ["H", 0.8333, 0.0, 0.3475], ["H", 0.6667, 0.1667, 0.3475], ["H", 0.8333, 0.5, 0.3475], ["H", 0.0, 0.8333, 0.3475], ["H", 0.0, 0.3333, 0.3475], ["Si", 0.0035, 0.5028, 0.9991], ["Si", 0.1684, 0.8332, 0.0007], ["Si", 0.0065, 0.0012, 0.9974], ["Si", 0.1659, 0.3348, 0.0001], ["Si", 0.3367, 0.6724, 0.9981], ["Si", 0.3386, 0.1722, 0.9975], ["Si", 0.5046, 0.5087, 0.9999], ["Si", 0.6692, 0.8409, 0.0008], ["Si", 0.4983, 0.0018, 0.0031], ["Si", 0.6693, 0.3378, 0.0012], ["Si", 0.8386, 0.6729, 0.0], ["Si", 0.8337, 0.1686, 0.9994], ["C", 0.1703, 0.6683, 0.0139], ["C", 0.3326, 0.0045, 0.0139], ["C", 0.171, 0.1701, 0.0124], ["C", 0.3346, 0.5033, 0.0124], ["C", 0.5002, 0.8349, 0.0149], ["C", 0.5012, 0.3387, 0.0133], ["C", 0.6694, 0.6727, 0.014], ["C", 0.8387, 0.0031, 0.0134], ["C", 0.6679, 0.1697, 0.0143], ["C", 0.8372, 0.5036, 0.0139], ["C", 0.0041, 0.8373, 0.014], ["C", 0.0004, 0.3347, 0.014], ["Si", 0.1674, 0.6668, 0.0558], ["Si", 0.3326, 0.0011, 0.0561], ["Si", 0.1673, 0.167, 0.0552], ["Si", 0.3334, 0.5006, 0.0555], ["Si", 0.4995, 0.8329, 0.0564], ["Si", 0.4996, 0.3342, 0.0557], ["Si", 0.6672, 0.6677, 0.056], ["Si", 0.8348, 0.0004, 0.0555], ["Si", 0.6675, 0.1675, 0.0563], ["Si", 0.8345, 0.5007, 0.0558], ["Si", 0.0005, 0.8343, 0.0558], ["Si", 0.9999, 0.3333, 0.0558], ["C", 0.1667, 0.5, 0.0698], ["C", 0.3333, 0.8333, 0.0698], ["C", 0.1667, 1.0, 0.0698], ["C", 0.3333, 0.3333, 0.0698], ["C", 0.5, 0.6667, 0.0698], ["C", 0.5, 0.1667, 0.0698], ["C", 0.6667, 0.5, 0.0698], ["C", 0.8333, 0.8333, 0.0698], ["C", 0.6667, 1.0, 0.0698], ["C", 0.8333, 0.3333, 0.0698], ["C", 0.0, 0.6667, 0.0698], ["C", 0.0, 0.1667, 0.0698], ["Si", 0.1667, 0.5, 0.1119], ["Si", 0.3333, 0.8333, 0.1119], ["Si", 0.1667, 1.0, 0.1119], ["Si", 0.3333, 0.3333, 0.1119], ["Si", 0.5, 0.6667, 0.1119], ["Si", 0.5, 0.1667, 0.1119], ["Si", 0.6667, 0.5, 0.1119], ["Si", 0.8333, 0.8333, 0.1119], ["Si", 0.6667, 1.0, 0.1119], ["Si", 0.8333, 0.3333, 0.1119], ["Si", 0.0, 0.6667, 0.1119], ["Si", 0.0, 0.1667, 0.1119], ["C", 0.1667, 0.6667, 0.126], ["C", 0.3333, 0.0, 0.126], ["C", 0.1667, 0.1667, 0.126], ["C", 0.3333, 0.5, 0.126], ["C", 0.5, 0.8333, 0.126], ["C", 0.5, 0.3333, 0.126], ["C", 0.6667, 0.6667, 0.126], ["C", 0.8333, 0.0, 0.126], ["C", 0.6667, 0.1667, 0.126], ["C", 0.8333, 0.5, 0.126], ["C", 0.0, 0.8333, 0.126], ["C", 0.0, 0.3333, 0.126], ["Si", 0.1667, 0.6667, 0.1679], ["Si", 0.3333, 0.0, 0.1679], ["Si", 0.1667, 0.1667, 0.1679], ["Si", 0.3333, 0.5, 0.1679], ["Si", 0.5, 0.8333, 0.1679], ["Si", 0.5, 0.3333, 0.1679], ["Si", 0.6667, 0.6667, 0.1679], ["Si", 0.8333, 0.0, 0.1679], ["Si", 0.6667, 0.1667, 0.1679], ["Si", 0.8333, 0.5, 0.1679], ["Si", 0.0, 0.8333, 0.1679], ["Si", 0.0, 0.3333, 0.1679], ["C", 1.0, 0.5, 0.1818], ["C", 0.1667, 0.8333, 0.1818], ["C", 0.0, 0.0, 0.1818], ["C", 0.1667, 0.3333, 0.1818], ["C", 0.3333, 0.6667, 0.1818], ["C", 0.3333, 0.1667, 0.1818], ["C", 0.5, 0.5, 0.1818], ["C", 0.6667, 0.8333, 0.1818], ["C", 0.5, 1.0, 0.1818], ["C", 0.6667, 0.3333, 0.1818], ["C", 0.8333, 0.6667, 0.1818], ["C", 0.8333, 0.1667, 0.1818], ["Si", 1.0, 0.5, 0.2239], ["Si", 0.1667, 0.8333, 0.2239], ["Si", 0.0, 0.0, 0.2239], ["Si", 0.1667, 0.3333, 0.2239], ["Si", 0.3333, 0.6667, 0.2239], ["Si", 0.3333, 0.1667, 0.2239], ["Si", 0.5, 0.5, 0.2239], ["Si", 0.6667, 0.8333, 0.2239], ["Si", 0.5, 1.0, 0.2239], ["Si", 0.6667, 0.3333, 0.2239], ["Si", 0.8333, 0.6667, 0.2239], ["Si", 0.8333, 0.1667, 0.2239], ["C", 0.1667, 0.6667, 0.2379], ["C", 0.3333, 0.0, 0.2379], ["C", 0.1667, 0.1667, 0.2379], ["C", 0.3333, 0.5, 0.2379], ["C", 0.5, 0.8333, 0.2379], ["C", 0.5, 0.3333, 0.2379], ["C", 0.6667, 0.6667, 0.2379], ["C", 0.8333, 0.0, 0.2379], ["C", 0.6667, 0.1667, 0.2379], ["C", 0.8333, 0.5, 0.2379], ["C", 0.0, 0.8333, 0.2379], ["C", 0.0, 0.3333, 0.2379], ["H", 0.1667, 0.6667, 0.2617], ["H", 0.3333, 0.0, 0.2617], ["H", 0.1667, 0.1667, 0.2617], ["H", 0.3333, 0.5, 0.2617], ["H", 0.5, 0.8333, 0.2617], ["H", 0.5, 0.3333, 0.2617], ["H", 0.6667, 0.6667, 0.2617], ["H", 0.8333, 0.0, 0.2617], ["H", 0.6667, 0.1667, 0.2617], ["H", 0.8333, 0.5, 0.2617], ["H", 0.0, 0.8333, 0.2617], ["H", 0.0, 0.3333, 0.2617], ["O", 0.8324, 0.1781, 0.6451], ["Sc", 0.1556, 0.1239, 0.8236], ["O", 0.667, 0.3345, 0.6467], ["Al", 0.3109, 0.4743, 0.6636], ["N", 0.5851, 0.7482, 0.9053], ["N", 0.2828, 0.3568, 0.804], ["Sc", 0.4878, 0.8271, 0.6739], ["Al", 0.5176, 0.6892, 0.9429], ["N", 0.6789, 0.5174, 0.7129], ["Sc", 0.833, 0.9896, 0.6669], ["Sc", 0.0793, 0.8285, 0.7808], ["N", 0.8395, 0.6741, 0.9626], ["Al", 0.9854, 0.1571, 0.9477], ["Al", 0.2745, 0.1395, 0.7543], ["N", 0.342, 0.6693, 0.9586], ["Sc", 0.5167, 0.9473, 0.8043], ["O", 0.5183, 0.9451, 0.7567], ["Al", 0.6545, 0.0185, 0.947], ["Sc", 0.7211, 0.744, 0.7962], ["Sc", 0.7289, 0.2255, 0.847], ["N", 0.3393, 0.1693, 0.6503], ["O", 0.3045, 0.0574, 0.7235], ["O", 0.7328, 0.1199, 0.804], ["Al", 0.1697, 0.5037, 0.9455], ["O", 0.8738, 0.105, 0.7417], ["Al", 0.4502, 0.3447, 0.7998], ["O", 0.1712, 0.8262, 0.9642], ["N", 0.0371, 0.3894, 0.7706], ["O", 0.6626, 0.8406, 0.6452], ["Sc", 0.2173, 0.1371, 0.9242], ["O", 0.2209, 0.0381, 0.7885], ["Sc", 0.8659, 0.739, 0.727], ["O", 0.0368, 0.1753, 0.9107], ["Al", 0.996, 0.3565, 0.6641], ["O", 0.7073, 0.7709, 0.7521], ["O", 0.9877, 0.9755, 0.6435], ["O", 0.5192, 0.7448, 0.712], ["O", 0.1019, 0.4604, 0.6969], ["O", 0.987, 0.5, 0.6451], ["O", 0.3238, 0.8151, 0.8878], ["O", 0.7961, 0.7228, 0.8448], ["O", 0.8902, 0.6395, 0.765], ["O", 0.977, 0.686, 0.6942], ["O", 0.6614, 0.3493, 0.9649], ["O", 0.1943, 0.5722, 0.8381], ["Sc", 0.6926, 0.4473, 0.7565], ["Sc", 0.7832, 0.5316, 0.8237], ["Al", 0.4905, 0.3285, 0.8658], ["N", 0.4708, 0.2681, 0.7627], ["Sc", 0.3386, 0.7411, 0.7396], ["N", 0.8267, 0.157, 0.9614], ["Sc", 0.574, 0.9148, 0.8815], ["O", 0.685, 0.0215, 0.692], ["Al", 0.8005, 0.0108, 0.8247], ["O", 0.1573, 0.2138, 0.7516], ["N", 0.1399, 0.3319, 0.6476], ["O", 0.5417, 0.1819, 0.6935], ["O", 0.5024, 0.0184, 0.8442], ["O", 0.3389, 0.5511, 0.7523], ["O", 0.1501, 0.3325, 0.9622], ["O", 0.8641, 0.3984, 0.8129], ["Al", 0.848, 0.2812, 0.7837], ["Sc", 0.3369, 0.8697, 0.9332], ["O", 0.2171, 0.7448, 0.7759], ["O", 0.356, 0.1807, 0.9603], ["Sc", 0.5405, 0.2264, 0.9273], ["O", 0.0124, 0.7015, 0.8207], ["N", 0.6267, 0.5188, 0.7961], ["O", 0.4966, 0.9983, 0.9667], ["O", 0.5277, 0.5352, 0.962], ["Al", 0.9778, 0.818, 0.6647], ["O", 0.5147, 0.0137, 0.6473], ["Sc", 0.0069, 0.8131, 0.9375], ["O", 0.0228, 0.5041, 0.9632], ["Sc", 0.0852, 0.5653, 0.802], ["N", 0.3274, 0.6514, 0.6498], ["N", 0.7895, 0.0682, 0.8622], ["O", 0.4765, 0.4872, 0.6449], ["Sc", 0.8065, 0.5026, 0.6788], ["N", 0.1541, 0.8395, 0.6498], ["O", 0.2003, 0.9451, 0.9143], ["Al", 0.9834, 0.7794, 0.8545], ["O", 0.4636, 0.4816, 0.8645], ["O", 0.8354, 0.319, 0.6887], ["O", 0.1029, 0.2491, 0.8534], ["O", 0.8958, 0.349, 0.8803], ["N", 0.0241, 0.0118, 0.9588], ["Sc", 0.323, 0.0073, 0.679], ["N", 0.3904, 0.1992, 0.8954], ["Al", 0.9851, 0.0542, 0.7623], ["Sc", 0.4798, 0.3342, 0.6749], ["Sc", 0.504, 0.5628, 0.7266], ["O", 0.7521, 0.2876, 0.7514], ["O", 0.1295, 0.9596, 0.853], ["O", 0.0192, 0.9202, 0.7476], ["Sc", 0.3221, 0.007, 0.8724], ["O", 0.3734, 0.4273, 0.6962], ["Sc", 0.6788, 0.9283, 0.7331], ["N", 0.6664, 0.4595, 0.911], ["O", 0.8798, 0.8702, 0.6922], ["Sc", 0.1582, 0.6709, 0.6757], ["O", 0.6492, 0.8498, 0.9637], ["N", 0.9684, 0.6621, 0.8866], ["Sc", 0.6495, 0.6272, 0.8828], ["N", 0.5644, 0.0439, 0.9139], ["O", 0.3954, 0.2261, 0.8333], ["N", 0.3229, 0.8219, 0.6998], ["O", 0.6212, 0.8456, 0.8155], ["N", 0.933, 0.9939, 0.8017], ["N", 0.6807, 0.3858, 0.8562], ["Al", 0.8161, 0.4672, 0.888], ["Sc", 0.2749, 0.4379, 0.8442], ["Al", 0.9608, 0.2137, 0.8792], ["O", 0.8327, 0.6621, 0.6453], ["Al", 0.2099, 0.386, 0.7701], ["O", 0.1743, 0.504, 0.9074], ["Sc", 0.5153, 0.1316, 0.7367], ["Al", 0.6866, 0.5162, 0.9487], ["Sc", 0.9515, 0.3237, 0.7276], ["Sc", 0.143, 0.6194, 0.8792], ["Al", 0.6727, 0.1692, 0.6701]]}, "structure_after_r2scan": {"lattice_angstrom": [[9.228, 5.328, 0.0], [-9.228, 5.328, 0.0], [0.0, 0.0, 44.988]], "sites_fractional": [["Si", 0.9965, 0.5002, 0.608], ["Si", 0.1641, 0.8337, 0.6115], ["Si", 0.9993, 0.9952, 0.6075], ["Si", 0.1579, 0.3268, 0.6102], ["Si", 0.3288, 0.6595, 0.6111], ["Si", 0.3307, 0.1641, 0.6125], ["Si", 0.4935, 0.4948, 0.6083], ["Si", 0.6626, 0.8305, 0.6086], ["Si", 0.4979, 0.9992, 0.6097], ["Si", 0.6634, 0.3321, 0.6091], ["Si", 0.8294, 0.663, 0.6084], ["Si", 0.8311, 0.1668, 0.6072], ["C", 0.1652, 0.6664, 0.5964], ["C", 0.3316, 0.9985, 0.5965], ["C", 0.1648, 0.1639, 0.5959], ["C", 0.3276, 0.495, 0.5951], ["C", 0.4956, 0.8306, 0.5962], ["C", 0.4975, 0.3304, 0.5956], ["C", 0.6628, 0.6639, 0.5956], ["C", 0.8314, 0.9987, 0.5952], ["C", 0.6635, 0.1653, 0.5954], ["C", 0.8293, 0.4975, 0.5949], ["C", 0.9972, 0.8287, 0.5946], ["C", 0.9958, 0.3325, 0.5945], ["Si", 0.167, 0.6671, 0.5539], ["Si", 0.3327, 0.9996, 0.5541], ["Si", 0.1673, 0.1665, 0.5538], ["Si", 0.3319, 0.4989, 0.5535], ["Si", 0.4984, 0.8324, 0.5537], ["Si", 0.4991, 0.3322, 0.5536], ["Si", 0.6659, 0.6661, 0.5533], ["Si", 0.8331, 0.9999, 0.553], ["Si", 0.6657, 0.1665, 0.5531], ["Si", 0.8325, 0.4995, 0.553], ["Si", 0.0001, 0.8323, 0.5531], ["Si", 0.9997, 0.3334, 0.5529], ["C", 0.1667, 0.5, 0.5393], ["C", 0.3333, 0.8333, 0.5393], ["C", 0.1667, 1.0, 0.5393], ["C", 0.3333, 0.3333, 0.5393], ["C", 0.5, 0.6667, 0.5393], ["C", 0.5, 0.1667, 0.5393], ["C", 0.6667, 0.5, 0.5393], ["C", 0.8333, 0.8333, 0.5393], ["C", 0.6667, 1.0, 0.5393], ["C", 0.8333, 0.3333, 0.5393], ["C", 0.0, 0.6667, 0.5393], ["C", 0.0, 0.1667, 0.5393], ["Si", 0.1667, 0.5, 0.4972], ["Si", 0.3333, 0.8333, 0.4972], ["Si", 0.1667, 1.0, 0.4972], ["Si", 0.3333, 0.3333, 0.4972], ["Si", 0.5, 0.6667, 0.4972], ["Si", 0.5, 0.1667, 0.4972], ["Si", 0.6667, 0.5, 0.4972], ["Si", 0.8333, 0.8333, 0.4972], ["Si", 0.6667, 1.0, 0.4972], ["Si", 0.8333, 0.3333, 0.4972], ["Si", 0.0, 0.6667, 0.4972], ["Si", 0.0, 0.1667, 0.4972], ["C", 0.1667, 0.6667, 0.4832], ["C", 0.3333, 0.0, 0.4832], ["C", 0.1667, 0.1667, 0.4832], ["C", 0.3333, 0.5, 0.4832], ["C", 0.5, 0.8333, 0.4832], ["C", 0.5, 0.3333, 0.4832], ["C", 0.6667, 0.6667, 0.4832], ["C", 0.8333, 0.0, 0.4832], ["C", 0.6667, 0.1667, 0.4832], ["C", 0.8333, 0.5, 0.4832], ["C", 0.0, 0.8333, 0.4832], ["C", 0.0, 0.3333, 0.4832], ["Si", 0.1667, 0.6667, 0.4412], ["Si", 0.3333, 0.0, 0.4412], ["Si", 0.1667, 0.1667, 0.4412], ["Si", 0.3333, 0.5, 0.4412], ["Si", 0.5, 0.8333, 0.4412], ["Si", 0.5, 0.3333, 0.4412], ["Si", 0.6667, 0.6667, 0.4412], ["Si", 0.8333, 0.0, 0.4412], ["Si", 0.6667, 0.1667, 0.4412], ["Si", 0.8333, 0.5, 0.4412], ["Si", 0.0, 0.8333, 0.4412], ["Si", 0.0, 0.3333, 0.4412], ["C", 1.0, 0.5, 0.4274], ["C", 0.1667, 0.8333, 0.4274], ["C", 0.0, 0.0, 0.4274], ["C", 0.1667, 0.3333, 0.4274], ["C", 0.3333, 0.6667, 0.4274], ["C", 0.3333, 0.1667, 0.4274], ["C", 0.5, 0.5, 0.4274], ["C", 0.6667, 0.8333, 0.4274], ["C", 0.5, 1.0, 0.4274], ["C", 0.6667, 0.3333, 0.4274], ["C", 0.8333, 0.6667, 0.4274], ["C", 0.8333, 0.1667, 0.4274], ["Si", 1.0, 0.5, 0.3853], ["Si", 0.1667, 0.8333, 0.3853], ["Si", 0.0, 0.0, 0.3853], ["Si", 0.1667, 0.3333, 0.3853], ["Si", 0.3333, 0.6667, 0.3853], ["Si", 0.3333, 0.1667, 0.3853], ["Si", 0.5, 0.5, 0.3853], ["Si", 0.6667, 0.8333, 0.3853], ["Si", 0.5, 1.0, 0.3853], ["Si", 0.6667, 0.3333, 0.3853], ["Si", 0.8333, 0.6667, 0.3853], ["Si", 0.8333, 0.1667, 0.3853], ["C", 0.1667, 0.6667, 0.3713], ["C", 0.3333, 0.0, 0.3713], ["C", 0.1667, 0.1667, 0.3713], ["C", 0.3333, 0.5, 0.3713], ["C", 0.5, 0.8333, 0.3713], ["C", 0.5, 0.3333, 0.3713], ["C", 0.6667, 0.6667, 0.3713], ["C", 0.8333, 0.0, 0.3713], ["C", 0.6667, 0.1667, 0.3713], ["C", 0.8333, 0.5, 0.3713], ["C", 0.0, 0.8333, 0.3713], ["C", 0.0, 0.3333, 0.3713], ["H", 0.1667, 0.6667, 0.3475], ["H", 0.3333, 0.0, 0.3475], ["H", 0.1667, 0.1667, 0.3475], ["H", 0.3333, 0.5, 0.3475], ["H", 0.5, 0.8333, 0.3475], ["H", 0.5, 0.3333, 0.3475], ["H", 0.6667, 0.6667, 0.3475], ["H", 0.8333, 0.0, 0.3475], ["H", 0.6667, 0.1667, 0.3475], ["H", 0.8333, 0.5, 0.3475], ["H", 0.0, 0.8333, 0.3475], ["H", 0.0, 0.3333, 0.3475], ["Si", 0.0044, 0.5014, 0.9992], ["Si", 0.1694, 0.8316, 0.0008], ["Si", 0.0073, 0.9997, 0.9975], ["Si", 0.1666, 0.3332, 0.0002], ["Si", 0.3373, 0.6709, 0.9982], ["Si", 0.3393, 0.1705, 0.9977], ["Si", 0.5051, 0.5063, 0.9998], ["Si", 0.6692, 0.8389, 0.0008], ["Si", 0.4992, 0.0013, 0.0028], ["Si", 0.67, 0.3368, 0.0013], ["Si", 0.8386, 0.6709, 0.9997], ["Si", 0.8343, 0.167, 0.9991], ["C", 0.1709, 0.6671, 0.014], ["C", 0.3335, 0.003, 0.0139], ["C", 0.1717, 0.169, 0.0125], ["C", 0.3353, 0.5018, 0.0123], ["C", 0.5011, 0.8346, 0.0147], ["C", 0.502, 0.3374, 0.0134], ["C", 0.6695, 0.6712, 0.0139], ["C", 0.8387, 0.0014, 0.0133], ["C", 0.6685, 0.1688, 0.0141], ["C", 0.8379, 0.5023, 0.0139], ["C", 0.0047, 0.8354, 0.0139], ["C", 0.0009, 0.3333, 0.0139], ["Si", 0.1675, 0.6665, 0.0558], ["Si", 0.3327, 0.0007, 0.056], ["Si", 0.1675, 0.1668, 0.0552], ["Si", 0.3335, 0.5003, 0.0554], ["Si", 0.4994, 0.8327, 0.0563], ["Si", 0.4996, 0.334, 0.0557], ["Si", 0.6673, 0.6676, 0.0559], ["Si", 0.8347, 0.0, 0.0555], ["Si", 0.6676, 0.1673, 0.0561], ["Si", 0.8347, 0.5005, 0.0558], ["Si", 0.0005, 0.8338, 0.0557], ["Si", 0.9997, 0.3329, 0.0557], ["C", 0.1667, 0.5, 0.0698], ["C", 0.3333, 0.8333, 0.0698], ["C", 0.1667, 1.0, 0.0698], ["C", 0.3333, 0.3333, 0.0698], ["C", 0.5, 0.6667, 0.0698], ["C", 0.5, 0.1667, 0.0698], ["C", 0.6667, 0.5, 0.0698], ["C", 0.8333, 0.8333, 0.0698], ["C", 0.6667, 1.0, 0.0698], ["C", 0.8333, 0.3333, 0.0698], ["C", 0.0, 0.6667, 0.0698], ["C", 0.0, 0.1667, 0.0698], ["Si", 0.1667, 0.5, 0.1119], ["Si", 0.3333, 0.8333, 0.1119], ["Si", 0.1667, 1.0, 0.1119], ["Si", 0.3333, 0.3333, 0.1119], ["Si", 0.5, 0.6667, 0.1119], ["Si", 0.5, 0.1667, 0.1119], ["Si", 0.6667, 0.5, 0.1119], ["Si", 0.8333, 0.8333, 0.1119], ["Si", 0.6667, 1.0, 0.1119], ["Si", 0.8333, 0.3333, 0.1119], ["Si", 0.0, 0.6667, 0.1119], ["Si", 0.0, 0.1667, 0.1119], ["C", 0.1667, 0.6667, 0.126], ["C", 0.3333, 0.0, 0.126], ["C", 0.1667, 0.1667, 0.126], ["C", 0.3333, 0.5, 0.126], ["C", 0.5, 0.8333, 0.126], ["C", 0.5, 0.3333, 0.126], ["C", 0.6667, 0.6667, 0.126], ["C", 0.8333, 0.0, 0.126], ["C", 0.6667, 0.1667, 0.126], ["C", 0.8333, 0.5, 0.126], ["C", 0.0, 0.8333, 0.126], ["C", 0.0, 0.3333, 0.126], ["Si", 0.1667, 0.6667, 0.1679], ["Si", 0.3333, 0.0, 0.1679], ["Si", 0.1667, 0.1667, 0.1679], ["Si", 0.3333, 0.5, 0.1679], ["Si", 0.5, 0.8333, 0.1679], ["Si", 0.5, 0.3333, 0.1679], ["Si", 0.6667, 0.6667, 0.1679], ["Si", 0.8333, 0.0, 0.1679], ["Si", 0.6667, 0.1667, 0.1679], ["Si", 0.8333, 0.5, 0.1679], ["Si", 0.0, 0.8333, 0.1679], ["Si", 0.0, 0.3333, 0.1679], ["C", 1.0, 0.5, 0.1818], ["C", 0.1667, 0.8333, 0.1818], ["C", 0.0, 0.0, 0.1818], ["C", 0.1667, 0.3333, 0.1818], ["C", 0.3333, 0.6667, 0.1818], ["C", 0.3333, 0.1667, 0.1818], ["C", 0.5, 0.5, 0.1818], ["C", 0.6667, 0.8333, 0.1818], ["C", 0.5, 1.0, 0.1818], ["C", 0.6667, 0.3333, 0.1818], ["C", 0.8333, 0.6667, 0.1818], ["C", 0.8333, 0.1667, 0.1818], ["Si", 1.0, 0.5, 0.2239], ["Si", 0.1667, 0.8333, 0.2239], ["Si", 0.0, 0.0, 0.2239], ["Si", 0.1667, 0.3333, 0.2239], ["Si", 0.3333, 0.6667, 0.2239], ["Si", 0.3333, 0.1667, 0.2239], ["Si", 0.5, 0.5, 0.2239], ["Si", 0.6667, 0.8333, 0.2239], ["Si", 0.5, 1.0, 0.2239], ["Si", 0.6667, 0.3333, 0.2239], ["Si", 0.8333, 0.6667, 0.2239], ["Si", 0.8333, 0.1667, 0.2239], ["C", 0.1667, 0.6667, 0.2379], ["C", 0.3333, 0.0, 0.2379], ["C", 0.1667, 0.1667, 0.2379], ["C", 0.3333, 0.5, 0.2379], ["C", 0.5, 0.8333, 0.2379], ["C", 0.5, 0.3333, 0.2379], ["C", 0.6667, 0.6667, 0.2379], ["C", 0.8333, 0.0, 0.2379], ["C", 0.6667, 0.1667, 0.2379], ["C", 0.8333, 0.5, 0.2379], ["C", 0.0, 0.8333, 0.2379], ["C", 0.0, 0.3333, 0.2379], ["H", 0.1667, 0.6667, 0.2617], ["H", 0.3333, 0.0, 0.2617], ["H", 0.1667, 0.1667, 0.2617], ["H", 0.3333, 0.5, 0.2617], ["H", 0.5, 0.8333, 0.2617], ["H", 0.5, 0.3333, 0.2617], ["H", 0.6667, 0.6667, 0.2617], ["H", 0.8333, 0.0, 0.2617], ["H", 0.6667, 0.1667, 0.2617], ["H", 0.8333, 0.5, 0.2617], ["H", 0.0, 0.8333, 0.2617], ["H", 0.0, 0.3333, 0.2617], ["O", 0.832, 0.1745, 0.6451], ["Sc", 0.1556, 0.1126, 0.8235], ["O", 0.6678, 0.3308, 0.6466], ["Al", 0.3132, 0.4714, 0.6634], ["N", 0.5854, 0.7386, 0.905], ["N", 0.2871, 0.3448, 0.8039], ["Sc", 0.4903, 0.823, 0.6735], ["Al", 0.5175, 0.6841, 0.9428], ["N", 0.6808, 0.5071, 0.7133], ["Sc", 0.8346, 0.9873, 0.6676], ["Sc", 0.0822, 0.8173, 0.7807], ["N", 0.8391, 0.6713, 0.9622], ["Al", 0.9877, 0.1547, 0.9474], ["Al", 0.2811, 0.1296, 0.7551], ["N", 0.343, 0.6672, 0.9586], ["Sc", 0.5209, 0.9377, 0.8039], ["O", 0.5221, 0.9349, 0.7564], ["Al", 0.6559, 0.0136, 0.9468], ["Sc", 0.7236, 0.731, 0.7957], ["Sc", 0.73, 0.2136, 0.8468], ["N", 0.3397, 0.1654, 0.6502], ["O", 0.3084, 0.0519, 0.7233], ["O", 0.7351, 0.109, 0.8038], ["Al", 0.1704, 0.5006, 0.9457], ["O", 0.88, 0.0942, 0.74], ["Al", 0.4535, 0.3302, 0.8007], ["O", 0.1725, 0.8243, 0.9643], ["N", 0.0409, 0.3777, 0.7706], ["O", 0.6652, 0.8396, 0.6453], ["Sc", 0.2215, 0.1345, 0.9244], ["O", 0.2224, 0.0265, 0.7887], ["Sc", 0.8666, 0.7292, 0.727], ["O", 0.0396, 0.1692, 0.9105], ["Al", 0.9975, 0.3535, 0.6643], ["O", 0.7042, 0.7563, 0.7516], ["O", 0.9862, 0.9712, 0.6438], ["O", 0.5211, 0.7387, 0.7114], ["O", 0.1018, 0.4584, 0.6974], ["O", 0.9871, 0.4962, 0.6453], ["O", 0.3247, 0.8085, 0.888], ["O", 0.8003, 0.7138, 0.844], ["O", 0.889, 0.6309, 0.766], ["O", 0.9776, 0.6808, 0.6941], ["O", 0.6633, 0.3484, 0.9648], ["O", 0.2014, 0.563, 0.8377], ["Sc", 0.6954, 0.435, 0.7567], ["Sc", 0.7868, 0.5211, 0.8238], ["Al", 0.495, 0.3211, 0.8662], ["N", 0.4775, 0.2515, 0.7642], ["Sc", 0.3418, 0.7319, 0.7392], ["N", 0.8279, 0.1536, 0.961], ["Sc", 0.5734, 0.9053, 0.8812], ["O", 0.6833, 0.0168, 0.6923], ["Al", 0.8022, 0.9987, 0.8244], ["O", 0.1639, 0.2037, 0.7518], ["N", 0.1413, 0.3301, 0.6478], ["O", 0.542, 0.1772, 0.6931], ["O", 0.5053, 0.007, 0.8441], ["O", 0.3448, 0.5424, 0.7528], ["O", 0.1506, 0.3296, 0.9622], ["O", 0.8662, 0.3875, 0.8126], ["Al", 0.8515, 0.2704, 0.7837], ["Sc", 0.3365, 0.8635, 0.9332], ["O", 0.2185, 0.7324, 0.7753], ["O", 0.3573, 0.1772, 0.9606], ["Sc", 0.5427, 0.2181, 0.9285], ["O", 0.0184, 0.6912, 0.8208], ["N", 0.6283, 0.5062, 0.7964], ["O", 0.4984, 0.999, 0.9661], ["O", 0.5281, 0.5308, 0.9618], ["Al", 0.9763, 0.8128, 0.6649], ["O", 0.5157, 0.0103, 0.6472], ["Sc", 0.0095, 0.8145, 0.9385], ["O", 0.0247, 0.5025, 0.9633], ["Sc", 0.0895, 0.5544, 0.8018], ["N", 0.3283, 0.6481, 0.6497], ["N", 0.7914, 0.0566, 0.862], ["O", 0.4771, 0.4836, 0.6447], ["Sc", 0.8092, 0.4966, 0.6784], ["N", 0.1535, 0.8357, 0.6499], ["O", 0.2009, 0.9408, 0.9142], ["Al", 0.9867, 0.7695, 0.8541], ["O", 0.4691, 0.474, 0.8639], ["O", 0.8362, 0.3129, 0.6888], ["O", 0.1039, 0.2386, 0.8529], ["O", 0.8968, 0.3375, 0.8801], ["N", 0.0266, 0.0097, 0.959], ["Sc", 0.3244, 0.0038, 0.6788], ["N", 0.3954, 0.1933, 0.8962], ["Al", 0.9904, 0.0461, 0.7617], ["Sc", 0.4807, 0.3306, 0.6745], ["Sc", 0.5098, 0.559, 0.7267], ["O", 0.7578, 0.2776, 0.7512], ["O", 0.1308, 0.9493, 0.853], ["O", 0.0202, 0.9086, 0.7476], ["Sc", 0.3255, 0.0028, 0.8721], ["O", 0.3768, 0.4254, 0.696], ["Sc", 0.6819, 0.9184, 0.7328], ["N", 0.6678, 0.4531, 0.9104], ["O", 0.8748, 0.861, 0.6925], ["Sc", 0.1596, 0.667, 0.6754], ["O", 0.648, 0.8457, 0.9635], ["N", 0.9707, 0.6517, 0.8859], ["Sc", 0.654, 0.6207, 0.8825], ["N", 0.5658, 0.0358, 0.9134], ["O", 0.3965, 0.2135, 0.8345], ["N", 0.3254, 0.8175, 0.6998], ["O", 0.6238, 0.8338, 0.815], ["N", 0.9355, 0.9852, 0.8011], ["N", 0.6837, 0.3752, 0.8562], ["Al", 0.8192, 0.4578, 0.888], ["Sc", 0.2792, 0.4267, 0.8438], ["Al", 0.9625, 0.2038, 0.8788], ["O", 0.833, 0.6585, 0.6453], ["Al", 0.2149, 0.3757, 0.7698], ["O", 0.1768, 0.4996, 0.9077], ["Sc", 0.5183, 0.1192, 0.736], ["Al", 0.687, 0.5129, 0.948], ["Sc", 0.9531, 0.3141, 0.7276], ["Sc", 0.1474, 0.6123, 0.8785], ["Al", 0.6735, 0.1649, 0.6699]]}, "definitions": "The barrier for holes is the channel's valence edge less the insulator's, and that for electrons is the insulator's conduction edge less the channel's. By our own rule, the glass's valence edge passes over one filled level for every 20 anions, which in oxides usually puts it 0.2 to 0.7 eV under the highest, and with nitrogen can put it further. Its conduction edge passes over up to as many empty levels that are spread over fewer than ten atoms.", "run_times": ["r²SCAN and HSE06 on the channel's crystal (8 atoms): 8 s on 16 vCPUs (Intel Xeon).", "melt, quench and vibrations of the glass with PET-MAD, 6 runs (115 atoms): 2,372 to 2,706 s each on 4 vCPUs (AMD EPYC).", "r²SCAN relaxation of the glass in the DFT code, 6 runs (115 atoms): 135 to 546 s each on 16 vCPUs (AMD EPYC, Intel Xeon).", "levels of the glass in the DFT code, once with HSE06 and twice with dielectric-dependent PBE0, 6 runs (115 atoms): 209 to 285 s each on 16 vCPUs (AMD EPYC).", "melt and quench of the insulator on the channel with PET-MAD, 10 runs (289 atoms): 1,029 to 3,092 s each on 16 vCPUs (AMD EPYC, Intel Xeon).", "r²SCAN relaxation of the stack in the DFT code, 10 runs (385 atoms): 173 to 408 s each on 16 vCPUs (AMD EPYC, Intel Xeon)."]}